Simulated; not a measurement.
{"formula": "Cs2MnSnTe4", "space_group": "Fddd", "property": "lattice thermal conductivity", "of": {"temperature_K": 600}, "method": {"name": "the phonons' Boltzmann equation with three-phonon, four-phonon and isotope scattering but none by spins, and wave-like tunnelling between branches, on forces from r²SCAN+rVV10", "program": "The DFT code, phono3py 4.13 and FourPhonon 1.3, with our own scripts for the force constants", "known_error": "In our tests near 300 K, some in PBEsol, crystals that were too anharmonic for this method or had imaginary modes came out at 0.3 to 4 times the measured value."}, "notes": ["Wavevectors q are in the reciprocal axes of the conventional cell.", "The values leave out spin–orbit coupling.", "The remaining notes are on the crystal's structure and ground state.", "Without a U, the gap in r²SCAN+rVV10 of a compound with moments on an open d shell can be several times too narrow.", "r²SCAN+rVV10 can choose the wrong magnetic order, or give one to a crystal that really has none."], "caution": "Some of these results are doubtful; see the notes after them.", "values": {"conductivity_W_per_m_K": null}, "structure": {"origin_choice": 2, "cell": {"a": 6.768, "b": 14.936, "c": 25.973}, "sites": [["Cs", "16g", 0.125, 0.125, 0.4403], ["Mn", "8a", 0.125, 0.125, 0.125], ["Sn", "8b", 0.125, 0.125, 0.625], ["Te", "32h", 0.1241, 0.2751, 0.9363]], "relaxed_in": "r²SCAN+rVV10", "starting_structure": "a measured one from the Crystallography Open Database"}, "ground_state": {"method": "r²SCAN+rVV10", "program": "dft", "energy_above_hull_meV_per_atom": 4, "magnetic_order": "antiferromagnetic"}, "notes_on_the_results": {"notes": ["The conductivity isn't settled, since in displacements as large as thermal motion's at 600 K the cubic forces are 34.6% of the harmonic ones, and we trust force constants of the lattice at rest only up to 30%. The fitted force constants give no imaginary phonon.", "Its phonons' widths are on average 8.7% of their frequencies, where we trust this perturbation theory only up to 8%. Without four-phonon scattering, whose calculated rates are unsure once they are so high, the mean width would be 4.8%. The solution itself came to 0.26 W/(m K), as a mean over directions. That and the figures below may be far off, and count as no values. In our tests, crystals that were too anharmonic mostly came out at 0.4 to 0.9 times their measured conductivities, but CuI at 4 times. The force constants were fitted to the forces in 46 randomly displaced supercells, with Born charges found by perturbation theory with PBEsol+U, on the crystal as relaxed in that, with a U of 3.9 eV on Mn.", "By direction, the solution came to 0.41 W/(m K) along a, 0.20 along b and 0.18 along c.", "The forces are those of the antiferromagnetic state that was calculated, at 0 K. Its spins then have less symmetry than the crystal, so the fit averages the force constants over their domains, and misses the harmonic forces by 1.0%. Heat that the spins carry is left out, and so is their scattering of phonons. That scattering would lower the lattice's part, above all where the spins are disordered. In our test at 300 K, MnF₂, MnO and MnTe, and NiO and Fe₂O₃ with a U, came out at 0.7 to 1.4 times their measured conductivities, but Cr₂O₃ at 3.4 times.", "The heat capacity is 1.00 MJ/(m³ K). In displacements as large as classical thermal motion's, the cubic forces are 35% of the harmonic ones. The strongest bonds set that figure, which says little of a loosely held atom. Over all the modes, most of which carry little heat, the phonons' widths are on average 8.7% of their frequencies, and would be 4.8% without four-phonon scattering. Four-phonon collisions make 28% of the scattering of those that carry the heat.", "Half of the heat is carried by phonons below 22 cm⁻¹, and nine tenths below 176, in a spectrum that reaches 212 and whose widest gap runs from 84 to 108. Half is carried by free paths of over 2.7 nm, in modes that hold 2.2% of the heat capacity. Half is carried by phonons that are faster than 1.1 km/s, and half by those that live longer than 2.8 ps. These medians follow whichever modes still carry the heat, so more scattering can raise them. Those figures are of the mean over directions. In the worst one, half of the heat is carried by modes that hold 0.16% of the heat capacity, and the carriers' velocities have a median component that way of 0.75 km/s, and their lifetimes a median of 7.8 ps. In the best, those are 3.0%, 1.0 km/s and 1.8 ps.", "By frequency, in steps of 20 cm⁻¹ from zero, the shares of the heat are 45, 26, 9, 4, 1, 0, 0, 0, 7 and 6%, with 2% above 200. By branch, counted from the lowest at each wavevector, the first 6 carry 22, 16, 17, 3, 3 and 3%, and the other 42 together 36%.", "These are the 8 modes with the largest shares of the heat on this mesh of 540 wavevectors, each with its number of equivalent wavevectors, its frequency, speed and lifetime, and their joint share: branch 3 at q = (0, 1/5, 0), ×2, 8 cm⁻¹, 1.8 km/s, 35 ps, 2.8%; branch 2 at q = (0, 0, 1/3), ×2, 5 cm⁻¹, 0.99 km/s, 81 ps, 1.8%; branch 3 at q = (0, 1/5, 1/3), ×4, 12 cm⁻¹, 1.8 km/s, 12 ps, 1.7%; branch 3 at q = (1/9, 0, 0), ×2, 14 cm⁻¹, 2.5 km/s, 8.8 ps, 1.7%; branch 1 at q = (0, 1/5, 1/3), ×4, 7 cm⁻¹, 1.1 km/s, 31 ps, 1.4%; branch 3 at q = (0, 0, 1/3), ×2, 10 cm⁻¹, 2.2 km/s, 12 ps, 1.4%; branch 3 at q = (1/9, 0, 1/3), ×4, 15 cm⁻¹, 1.9 km/s, 7.4 ps, 1.4%; branch 1 at q = (0, 1/5, 0), ×2, 4 cm⁻¹, 0.87 km/s, 73 ps, 1.3%. The modes nearest Γ also stand for the longer waves that the mesh misses, so their shares, and those of the lowest frequencies, depend on the mesh. The four-phonon rates are sampled at random, so the lifetime and share of a mode that is scattered mostly that way can be far off.", "It would be 32% higher without four-phonon scattering, the same with one isotope of each element, and 1% higher by relaxation times. Tunnelling between modes gives 39% of it, or 0.10 W/(m K), which is left out of the shares of the heat above. Our own correction for the longest sound waves, which phono3py's mesh samples poorly, gives 6% of the conductivity. In grains of 100 nm, whose walls scatter every phonon, it is 0.25 W/(m K), or 96% as much. That includes 0.10 W/(m K) of tunnelling, which was calculated again with the walls' scattering added to the modes' widths. Of the heat in those grains, tunnelling aside, half is carried below 25 cm⁻¹ and nine tenths below 177, and the lowest three branches carry 52%. With tunnelling, the conductivity within such a grain is 0.40 W/(m K) along a, 0.18 along b and 0.16 along c. Tunnelling isn't calculated again for the mean values without four-phonon scattering and with one isotope of each element, but is held at 0.10 W/(m K).", "By the fitted force constants, the lowest optical mode at Γ is 21 cm⁻¹, moving the atoms mostly along b, with 57% of its kinetic energy on Te, 20% on Cs and 15% on Sn; and the lowest mode of the waves that double the cell, at the zone-boundary point q = (0, 0, 1), is 8 cm⁻¹, with 55% of its kinetic energy on Te, 26% on Cs and 14% on Sn. Under 40 cm⁻¹ the fit can be off by tens of cm⁻¹, and can hide a weak instability. A mode can be low because its atoms are heavy, so these shares needn't show which atom is held most loosely.", "At 600 K its phonons are strongly damped. Heat then also shifts their frequencies, which is left out, and can change the value by a third or more.", "A separate calculation of its harmonic spectrum, by frozen waves, found no imaginary mode at its own wavevectors."]}, "run_times": {"this_property": ["Drawing of randomly displaced supercells: 2 s on 4 vCPUs (Intel Xeon).", "r²SCAN+rVV10 single point, 48 runs (spin-polarised): from 35 s (96 atoms, 2 k-points) to 3.8 min (160 atoms, 4 k-points) on 16 vCPUs, summing to 75 min.", "r²SCAN+rVV10 single point, 2 runs (160 atoms, 2×2×2 k-mesh, spin-polarised): 3.4 to 5.1 min each on 32 vCPUs (Intel Xeon).", "PBEsol+U single point, 2 runs (32 atoms, spin-polarised): 14 s (12 k-points) and 50 s (48 k-points) on 16 vCPUs (AMD EPYC).", "PBEsol+U relaxation, 2 runs (32 atoms, spin-polarised): 51 s (45 k-points, 2 steps) and 54 s (16 k-points, 7 steps) on 16 vCPUs (AMD EPYC).", "PBEsol+U single point with band energies, 2 runs (32 atoms, 45 k-points, spin-polarised): 41 s (bands at 7 k-points) and 1.7 min (bands at 52 k-points) on 16 vCPUs (AMD EPYC).", "PBEsol+U DFPT permittivity and Born charges with their ground state (32 atoms, 45 k-points, further k-points of its own for the field's response, spin-polarised): 23 min on 16 vCPUs (AMD EPYC).", "phono3py and FourPhonon, phonon Boltzmann transport with three-phonon scattering and randomly sampled four-phonon processes, after a fit of force constants to given forces (16 atoms, 540 three-phonon q-points): 5.8 min on 16 vCPUs (AMD EPYC).", "Together these used 33 vCPU-hours."]}}